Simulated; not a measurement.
{"formula": "BiMg30MnO32", "space_group": "P4/mmm", "property": "magnetic ground state among collinear orders", "method": {"name": "r²SCAN+U (U = 1.7 eV on Mn)", "program": "dft", "known_error": "On oxides and halides with a U in our tests, it told rightly whether a magnet has a net moment or is an antiferromagnet in 158 of 184, missed measured ordered moments by 0.3 μB on average, and gave an order to 10 of 11 that really have none. Its competing phases and elements may have used any of our builds. Put on one zero, their energies agreed within 0.13 meV per atom in nine of ten, but about one magnetic run in fifty ended in another state."}, "notes": ["The moments are spins alone, and a site's is that within a sphere whose radius is about 0.4 of its atom's shortest bond.", "A label such as O1 counts that element's sites, in the structure's order.", "The values with spin–orbit coupling rest on a further run, with no atom moved and the spins started along c. All the others leave it out.", "The ground state's band edges weren't searched for again with spin–orbit coupling, so its gap with that may be too wide. The ground state's two gaps alone don't show whether spin–orbit coupling has inverted the bands.", "In our tests on oxides, the gap in r²SCAN with a U missed measured ones by 0.5 eV on average, and was about as often too wide as too narrow.", "With spin–orbit coupling a gap in r²SCAN+U is usually too narrow, unless the bands are inverted, so it needn't be nearer the real one than the gap without."], "caution": "Some of these results are doubtful; see the notes after them.", "structure": {"cell": {"a": 8.49, "c": 8.642}, "sites": [["Bi", "1a", 0, 0, 0], ["Mg", "1b", 0, 0, 0.5], ["Mg", "1d", 0.5, 0.5, 0.5], ["Mg", "2e", 0, 0.5, 0.5], ["Mg", "2f", 0, 0.5, 0], ["Mg", "4j", 0.2552, 0.2552, 0], ["Mg", "4k", 0.2507, 0.2507, 0.5], ["Mg", "8s", 0.2531, 0, 0.2574], ["Mg", "8t", 0.2493, 0.5, 0.2523], ["Mn", "1c", 0.5, 0.5, 0], ["O", "2g", 0, 0, 0.2844], ["O", "2h", 0.5, 0.5, 0.2573], ["O", "4i", 0, 0.5, 0.2538], ["O", "4l", 0.2705, 0, 0], ["O", "4m", 0.2564, 0, 0.5], ["O", "4n", 0.2465, 0.5, 0], ["O", "4o", 0.2507, 0.5, 0.5], ["O", "8r", 0.2503, 0.2503, 0.2492]], "relaxed_in": "r²SCAN+U (U = 1.7 eV on Mn)", "starting_structure": "a calculated one from the Materials Project"}, "values": {"magnetic_order": "antiferromagnetic", "kind_of_order_is_decided_in_this_method": true, "net_moment_μB_per_formula_unit": 0.0, "site_moments_μB": {"Bi": [0.12, -0.12], "Mn": [4.2, -4.2], "O1": [0.12, -0.12], "O2": [0.04, -0.04], "O6": [0.04, -0.04]}, "with_spin_orbit": {"sizes_of_spin_moments_μB": {"Mn": 4.19}}, "without_it_on_the_same_k_points": {"sizes_of_spin_moments_μB": {"Mn": 4.2}}, "list_of_orders": [{"order": "the ground state's order (spins opposed in none of the Mn–Mn pairs at 8.49 Å and all at 8.64 Å)", "energy_meV_per_magnetic_atom": -1.2}, {"order": "parallel spins", "energy_meV_per_magnetic_atom": 0}, {"order": "spins opposed in half of the Mn–Mn pairs at 8.49 Å and none at 8.64 Å", "energy_meV_per_magnetic_atom": 198}, {"order": "spins opposed in half of the Mn–Mn pairs at 8.49 Å and all at 8.64 Å", "energy_meV_per_magnetic_atom": 198}, {"order": "spins opposed in all of the Mn–Mn pairs at 8.49 Å and none at 8.64 Å", "energy_meV_per_magnetic_atom": 198}]}, "ground_state": {"method": "r²SCAN+U", "program": "dft", "energy_above_hull_meV_per_atom": 103}, "notes_on_the_results": {"notes": ["By their coarse meshes of k-points, the list's energies can be several meV off.", "Spins are parallel out to 8.49 Å, and opposed in all of the Mn–Mn pairs at 8.64 Å and in none at 12.01 Å. The spins form alternating (001) layers, 8.6 Å apart. With its spins parallel, the net moment is 6.00 μB per formula unit, which counts the spin outside the spheres too.", "This is the lowest state found from six collinear starts. The list's distances and energies, per Mn, are from rougher runs with fewer k-points, on the structure relaxed from parallel spins. With the full k-points, and relaxed only where that promised a gain, this state lies 1.2 meV per Mn below parallel spins. Relaxing this order promised next to no gain, so its structure is the one to which the parallel start relaxed. The list leaves out further states, from +198 up. In the list, the state at +198 is a metal.", "The electrons with a U may settle in several states, and this is the lowest that a search found in this cell."]}}